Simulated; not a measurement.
{"formula": "CoSn", "space_group": "C2/m", "property": "orbital make-up of the electronic states", "method": {"name": "r²SCAN, with Löwdin's projections of the states", "program": "our DFT code", "known_error": "In our tests on 61 crystals, our DFT code and VASP agreed within 0.05 eV on a centre and 1 point on a share nine times in ten, but another choice of orbitals often changes a share by 10 to 60% of itself, and typically moves a centre by 0.1 eV, or by 0.3 for an early metal's d and 0.7 for a metal's p."}, "notes": ["Our DFT code projects the states on free atoms' orbitals, made orthogonal by Löwdin's method, and our own script averages over energy, so counts and shares are approximate.", "A shell's centre is the mean energy of the middle 80% of its filled states, over all its element's atoms, and its marks are the means around their 10% and 90% points. Its count includes its share of the bonds, so a formally empty shell has one too.", "Energies are from the Fermi level, and states are counted down to −12 eV, or −17 for Sn 5s and Sn 5p. A shell may have gaps between its marks, so its centre is a mean and needn't be a level. Weight in a distant band can pull a mark far out, and the centre too.", "Densities of states are of both spins, and are converged to about 5%, except beside narrow peaks and in dips. Those at the Fermi level are averaged over about 0.1 eV, so beside a steep edge they take in its tail.", "The rest of the states lies in shells that aren't named, such as most elements' outer s, or in no orbital, as between the atoms. Most metals' empty p shells aren't projected on, so their neighbours' counts and shares take in part of that weight.", "These states are calculated without spin–orbit coupling, which would split Sn 5p.", "The remaining notes are on the crystal's structure and ground state.", "r²SCAN puts the magnetic metals Cr, Fe and Co too low in energy beside many of their compounds, so one that has been made can seem unstable, most of all where that element is among its competing phases. r²SCAN puts grey tin, the reference for Sn, about 0.1 eV per atom too far below white tin, the metal (against the real difference in Mehl et al., arXiv:2010.07168). So a metal's formation energy can be about 0.1 eV too high for each Sn atom, as our fit to measured intermetallics also finds, with a wide scatter. That changes its energy above the hull only where elemental Sn is a competing phase.", "r²SCAN can give a metal moments that are too large, or that the real one lacks, and can choose the wrong order."], "caution": "The crystal's structure or ground state is in some doubt; see the notes after the results.", "values": {"filled_shells": {"Co 3d": {"electrons_per_atom": 8.0, "centre_eV": -2.0, "lower_mark_eV": -3.8, "upper_mark_eV": -0.6}, "Sn 5s": {"electrons_per_atom": 1.4, "centre_eV": -7.91, "lower_mark_eV": -10.6, "upper_mark_eV": -3.6}, "Sn 5p": {"electrons_per_atom": 2.8, "centre_eV": -3.82, "lower_mark_eV": -8.1, "upper_mark_eV": -1.2}}, "states_at_the_fermi_level_per_eV_per_atom": 0.44, "mean_states_per_eV_per_atom_in_ranges_from_the_fermi_level": {"−1.5 to 0 eV": 1.16, "−0.3 to 0 eV": 0.53, "0 to 0.3 eV": 0.46, "0 to 1.5 eV": 0.55}, "shares_at_the_fermi_level_percent": {"Co 3d": 72, "Sn 5p": 20, "Sn 5s": 3, "the rest": 5}, "states_at_the_fermi_level_per_eV_per_atom_of_its_element": {"Co 3d": 0.63, "Sn 5s": 0.024, "Sn 5p": 0.18}}, "structure": {"cell": {"a": 12.673, "b": 4.082, "c": 5.228, "beta": 102.58}, "sites": [["Co", "2a", 0, 0, 0], ["Co", "2c", 0, 0, 0.5], ["Co", "4i", 0.2122, 0, 0.3616], ["Sn", "4i", 0.1772, 0, 0.8367], ["Sn", "4i", 0.4278, 0, 0.7072]], "relaxed_in": "r²SCAN", "starting_structure": "a calculated one from the Alexandria database"}, "ground_state": {"method": "r²SCAN", "program": "our DFT code", "energy_above_hull_meV_per_atom": 90, "magnetic_order": "antiferromagnetic", "kind_of_order_is_decided_in_this_method": false}, "notes_on_the_results": {"notes": ["Within 1.5 eV of the Fermi level the density of states, per eV and atom and averaged over about 0.1 eV, is highest (1.62) at −1.45 eV. Within 1.5 eV of the Fermi level it is lowest (0.44) at the Fermi level.", "The remaining notes are on the crystal's structure and ground state.", "Another structure of this formula, one from the Materials Project in space group P6/mmm, lies 24 meV per atom below the crystal.", "The magnetic order is undecided, since the lowest states are too close to rank with confidence.", "In its magnetic order, a distortion strains the crystal by up to 0.6% and shifts atoms by up to 0.08 Å, which is averaged out in the structure that is given."]}, "run_times": {"this_property": ["Our DFT code, r²SCAN single point with density of states, 2 runs (16 atoms, 1,287-point k-mesh for the density of states, spin-polarised): 4.0 min (210 k-points) and 7.1 min (693 k-points) on 16 vCPUs (AMD EPYC)."]}}